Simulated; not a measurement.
{"step": "HCN* → CH* + N*", "face": "NiSi(010)", "about": "Part of a network of reactions for the thermal atomic layer deposition of NiSi on itself. The slab was cut from the crystal at rev-vdW-DF2's lattice (a = 5.156, b = 3.364, c = 5.600 Å), and is 6.7 Å thick, with its lowest 40% of atoms held and Ni and Si outermost. In rev-vdW-DF2 its surface energy is 16% above that of the lowest face that was tried, (111), at chemical potentials midway between those of the film's equilibria with its two neighbouring solids. In rev-vdW-DF2's tests of this slab with Cl, CO and an adatom, a finer k-mesh than the energies' moved an energy of adsorption by up to 0.01 eV (0.9%), a wider cell (where the site was the same) by 0.05 eV (3.9%), and more held layers by 0.03 eV (2.3%), where the percentages are of those energies' mean size. Large adsorbates in the wide cell also shift the top atoms sideways, by up to 0.5 Å, which those tests don't cover. ", "method": "Plane-wave PAW DFT in our DFT code. rev-vdW-DF2 made the structures and vibrations, from starts that learned potentials proposed, and r²SCAN+rVV10, optB88-vdW and RPBE are single points on those structures. optB88-vdW is close kin to rev-vdW-DF2, so their agreement shows little, and RPBE has no dispersion, so it binds large fragments too weakly. A star marks what is adsorbed. Each fragment is alone in its cell on a clean face, where a film that grows is crowded and rough. Energies are electronic, with no zero-point energy unless they say so. The slab is Ni40Si40, with its lowest 32 atoms held, in a cell of 1.16 nm² by 22.5 Å, with a dipole correction. Its k-mesh is 2×2 shifted for structures and 3×3 shifted for energies, which are extrapolated from a Gaussian smearing of 0.2 eV. Each energy had a search for lower electronic states. rev-vdW-DF2's also tested for a magnet, and the other methods have spin only where it found one. Wavenumbers are with the slab held still, so by the reduced mass the stretch of a bond to one of its atoms is too low, by up to about half where that atom is much the lighter. Reactants and products are each at their lowest found, and apart, from runs that aren't among those timed here. Free molecules and solids were relaxed in rev-vdW-DF2 too, in cells and meshes of their own, and each method has one cutoff for them and the slab. Atoms count as bonded within 1.22 times the sum of their covalent radii plus 0.1 Å, and hollows of different stacking aren't told apart.", "search": "The learned potential PET-MAD began 18 scans and 40 guesses with the bonds half made, and refined the lowest, which it also tried at 24 other places. Another learned potential climbed from 32 copies of the lowest tops. DFT tried 4 of the lowest paths, and a lower one may exist. Moves between sites and conformers are taken to be faster than the step. One calculator jumped between all these structures, which is the likely cause of any warning on its trajectory's energy.", "known_errors": ["Against 15 barriers of small molecules on Ru, Rh, Ir and NiAl, derived from measurements (three are those of functionals that match molecular beams, one of them RPBE), the mean absolute error was 0.41 eV (46% of the mean size) in rev-vdW-DF2, 0.50 (55%) in r²SCAN+rVV10, 0.35 (39%) in optB88-vdW and 0.16 (18%) in RPBE. On average rev-vdW-DF2 put the 7 from the gas 0.56 eV (77%) too low, the 5 splittings on the surface 0.29 eV (31%) too low and the 3 recombinations 0.28 eV (22%) too high. In rev-vdW-DF2, 29 differences between them of over 0.2 eV (0.87 on average) were 58% off, and 86% had the right sign. So rev-vdW-DF2 missed our pass mark (0.2 eV and 25%, with differences under 50% off and 85% right in sign). RPBE met it. Trends between faces are barely tested. No measured case had a halogen, a precursor or a large ligand, or was on Mo or a silicide.", "A random 162 steps were searched again on PET-MAD alone, about three times as hard and from another seed. In rev-vdW-DF2 its top was over 0.1 eV lower (about 14% of a typical barrier) in 24, and that much higher in 11. Only 10 of the lower ones were converged saddles that lead to the products, and those were at most 0.5 eV lower.", "As a test of the program alone, VASP made r²SCAN+rVV10 single points on the same structures for 1099 steps of smaller fragments without spin. Its barriers differed from our DFT code's by a mean 0.004 eV (0.6% of their mean size), and by at most 0.03."], "outcome": "The top is a saddle that was converged on DFT's forces, with a negative curvature along its mode. DFT relaxations from its two sides gave the structures before and after it. Those could stop at 0.05 eV/Å, so either may be a shelf and no true minimum.", "top_above_the_reactants_eV": {"rev-vdW-DF2": 1.07, "r²SCAN+rVV10": 1.21, "optB88-vdW": 1.1, "RPBE": 1.26, "range": "0.19 eV, 16% of their mean size (0.14 eV without RPBE)"}, "top_above_the_free_molecule_eV": {"rev-vdW-DF2": -0.7, "r²SCAN+rVV10": -0.85, "optB88-vdW": -0.65, "RPBE": 0.07, "range": "0.92 eV, 162% of their mean size (0.20 eV without RPBE)", "signs": "differ, but only by RPBE's"}, "reaction_energy_eV": {"rev-vdW-DF2": -0.76, "r²SCAN+rVV10": -0.87, "optB88-vdW": -0.76, "RPBE": -0.56, "range": "0.31 eV, 42% of their mean size (0.11 eV without RPBE)", "signs": "agree"}, "rates": {"about": "By transition-state theory, at kT/h over the highest in free energy of the top and the two sides, with no tunnelling, diffusion or count of equivalent paths. Where two fragments meet, a constant is per site, and is to be multiplied by both coverages. The adsorbate's atoms vibrate harmonically on a rigid slab, with imaginary modes and those under 50 cm⁻¹ raised to that, which understates the entropy of what is loosely bound.", "°C": [200, 300, 400], "forward": {"rev-vdW-DF2_zero_point_change_to_the_top_eV": -0.07, "rev-vdW-DF2_prefactor_over_the_top_at_300_°C_per_s": "3.8e+12", "log10_rate_constant_per_s": {"rev-vdW-DF2": [1.9, 3.8, 5.1], "r²SCAN+rVV10": [0.4, 2.5, 4.1], "optB88-vdW": [1.5, 3.5, 4.9], "RPBE": [-0.1, 2.1, 3.7], "range": [2.0, 1.7, 1.4], "range_without_RPBE": [1.5, 1.3, 1.0]}}, "backward": {"rev-vdW-DF2_zero_point_change_to_the_top_eV": -0.02, "rev-vdW-DF2_prefactor_over_the_top_at_300_°C_per_s": "8.1e+12", "log10_rate_constant_per_s": {"rev-vdW-DF2": [-6.4, -3.0, -0.6], "r²SCAN+rVV10": [-9.1, -5.3, -2.5], "optB88-vdW": [-6.8, -3.3, -0.9], "RPBE": [-6.3, -2.9, -0.6], "range": [2.8, 2.4, 1.9], "range_without_RPBE": [2.7, 2.3, 1.9]}}, "from_the_gas": {"about": "Of an ideal gas that is trapped at every collision, and then either leaves or takes this step, on 15 sites a nm².", "collisions_per_site_and_s_at_10_Pa": [16000.0, 14000.0, 13000.0], "log10_chance_per_collision": {"rev-vdW-DF2": [0.0, 0.0, 0.0], "r²SCAN+rVV10": [0.0, 0.0, 0.0], "optB88-vdW": [0.0, 0.0, -0.1], "RPBE": [-4.9, -4.8, -4.6], "range": [4.9, 4.8, 4.6], "range_without_RPBE": [0.0, 0.0, 0.1]}}}, "in_rev-vdW-DF2": {"apart": {"HCN*": "C to 1 Si; N to 1 Si", "CH*": "C to 1 Ni and 2 Si", "N*": "N to 2 Ni and 2 Si"}, "along_the_path": {"before": {"eV_against_the_top_on_the_structures_mesh": -0.57, "parting_C1–N3_Å": 1.39, "bonded": "C to 1 Ni and 1 Si; N to 1 Ni and 2 Si"}, "top": {"eV_against_the_top_on_the_structures_mesh": 0.0, "parting_C1–N3_Å": 1.93, "bonded": "C to 2 Ni and 1 Si; N to 1 Ni and 2 Si"}, "after": {"eV_against_the_top_on_the_structures_mesh": -0.66, "parting_C1–N3_Å": 2.84, "bonded": "C to 2 Ni and 1 Si; N to 2 Ni and 2 Si"}}, "at_the_top": {"bonds_to_the_slab_Å": {"C1–Si(s)": [1.9], "C1–Ni(s)": [2.03, 2.1], "N3–Si(s)": [1.81, 1.82], "N3–Ni(s)": [2.08]}, "own_bonds_Å": {"C1–H2": 1.1}, "bader_charge_e": -2.36, "bader_charges_e": {"C1": -0.81, "H2": 0.08, "N3": -1.64}, "work_function_eV": {"clean": 5.01, "with_it": 4.82}, "d_band_centre_of_the_bonded_atoms_when_clean_eV": -1.77, "largest_move_of_a_slab_atom_Å": 0.26, "wavenumbers_cm-1": "388i 293 349 444 541 619 781 958 3034", "structure_Å": "C1 0.00 0.00 1.02; H2 0.15 -0.10 2.10; N3 -1.08 -1.56 0.69; Si(s) -0.60 1.56 0.12; Ni(s) 0.87 -1.51 -0.03; Ni(s) 1.59 0.80 -0.10; Si(s) -0.67 -3.27 0.20; Si(s) -2.57 -0.81 -0.02"}}, "notes": ["No barrier was sought between the gas and its adsorbed state."], "run_times": ["a search for a fragment's poses with the learned potential PET-MAD (83 atoms): 183 s on 16 vCPUs (AMD EPYC).", "a search for a step's saddles with the learned potential PET-MAD (83 atoms): 1,411 s on 16 vCPUs (AMD EPYC).", "rev-vdW-DF2 search for a saddle and its ends in our DFT code, with the learned potential PET-MAD choosing the steps, 2 runs (83 atoms): 628 to 870 s each on 16 vCPUs (AMD EPYC, Intel Xeon).", "rev-vdW-DF2 relaxation of a slab in our DFT code (80 atoms): 40 s on 16 vCPUs (Intel Xeon).", "rev-vdW-DF2 single point on a slab in our DFT code, with a search for lower electronic states, 3 runs (80 to 83 atoms): 25 to 347 s each on 16 vCPUs (AMD EPYC, Intel Xeon).", "r²SCAN+rVV10 single point on a slab in our DFT code, with a search for lower electronic states, 2 runs (80 to 83 atoms): 138 to 243 s each on 16 vCPUs (AMD EPYC, Intel Xeon).", "optB88-vdW single point on a slab in our DFT code, with a search for lower electronic states, 2 runs (80 to 83 atoms): 48 to 52 s each on 16 vCPUs (AMD EPYC, Intel Xeon).", "RPBE single point on a slab in our DFT code, with a search for lower electronic states, 2 runs (80 to 83 atoms): 28 to 50 s each on 16 vCPUs (AMD EPYC, Intel Xeon).", "searches for saddles and their ends with a learned potential, and not DFT (83 atoms): 24 s on one shared H100.", "rev-vdW-DF2 force constants of an adsorbate by finite differences in our DFT code (83 atoms): 293 s on 16 vCPUs (AMD EPYC)."]}